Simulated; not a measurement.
{"material": "amorphous Si₂₅Ge₁₈Sb₈Se₄₉", "family": "infrared chalcogenide glasses", "design": {"base": "Se", "second": "Si", "second_percent": 25, "third": "Sb", "third_percent": 8, "fourth": "Ge", "fourth_percent": 18}, "nominal_atomic_percent": {"Ge": 18.0, "Sb": 8.0, "Se": 49.0, "Si": 25.0}, "method": "One cell of this glass, which learned potentials quenched from the melt and DFT then relaxed. One cell's values scatter about the glass's. The melts were cooled under a load, which was chosen to bring six trial glasses near their measured densities. So fast a quench leaves more disorder than a real glass has, and the composition may really crystallise or unmix. VASP then calculated the cells in r²SCAN+rVV10 at one k-point, without spin. A cell counts as relaxed if no force is over 0.15 eV/Å. A learned potential proposes how the ions follow a strain or a field, and directions in which it slides are pinned. That can leave one cell's modulus a fifth too high. The moduli are Voigt's averages, an upper bound. Neighbours are counted within 0.4 Å of the sum of their covalent radii but not across four-membered rings, and their means are over the atoms. The mean bond length averages each kind of bond's median. The formation energy is from the elements' crystals and molecules, whose runs had their own cutoff and k-meshes, with no correction. The electrons' responses are plain r²SCAN's. The spectrum is of independent electrons on a finer mesh, with the empty bands raised by HSE06's shift. Tauc's line is fitted where α is 100,000 to 400,000 per cm. The index is at 1550 nm, from that spectrum alone. The index leaves out the defects' absorption, below the Tauc gap or under 0.25 eV in r²SCAN. A nearly gapless cell's index can be a fifth from the others'.", "check_against_measurements": {"summary": "Against measurements on chalcogenide films and glasses, this method's mean error, and its root-mean-square error in a change, were: density 3% low and 4% (32 cases, and 1 with no value); Young's modulus 14% low and 20% (32 cases); index 7% high and 11% (18 cases); dielectric constant κ 4% high and 24% (8 cases, and 2 with no value); Tauc gap 22% low and 29% (27 cases). Over amorphous materials of all sorts, they were 1% high and 2% for 50 bond lengths, and 1% high and 13% for 53 coordination numbers. Between like materials the Tauc gap did no better than predicting no change. There were too few cases to judge dielectric constant κ. No formation energy or thermal conductivity was compared.", "properties": {"density": {"bar": "met", "least_change_taken_as_resolved": "10%"}, "Young's modulus": {"bar": "missed, with an error in a change of 20%, against a bar of 13% and 44% for predicting no change", "least_change_taken_as_resolved": "22%"}, "refractive index": {"bar": "missed, with an error in a change of 11%, against a bar of 3.5% and 22% for predicting no change", "least_change_taken_as_resolved": "13%"}, "mean bond length": {"bar": "missed, with an error in a change of 2.7% among films, against a bar of 2% and 22% for predicting no change", "least_change_taken_as_resolved": "4%"}, "mean coordination number": {"bar": "missed, with an error in a change of 13% (15% among films), against a bar of 10% and 69% for predicting no change", "least_change_taken_as_resolved": "17%"}}, "failed": {"Tauc gap, between like materials": "an error in a change of 29%, against a bar of 9% and 24% for predicting no change"}}, "atoms_in_the_cell": {"Ge": 18, "Sb": 8, "Se": 49, "Si": 25}, "density_g_per_cm3": 4.084, "youngs_modulus_gpa": 23.723, "mean_coordination": 2.98, "mean_bond_length_angstrom": 2.419, "formation_energy_ev_per_atom": -0.196, "bulk_modulus_gpa": 16.668, "shear_modulus_gpa": 9.393, "failures": [], "structure_from_the_learned_potential": {"cubic_cell_side_angstrom": 14.089, "positions_angstrom": {"Ge": [[12.288, 3.979, 8.849], [8.55, 10.359, 7.435], [13.399, 6.794, 6.473], [1.807, 13.199, 12.883], [13.138, 5.835, 10.251], [0.596, 7.098, 8.652], [5.527, 7.465, 3.893], [11.516, 11.817, 11.324], [7.89, 0.716, 6.549], [2.646, 9.757, 5.513], [7.607, 3.362, 4.376], [1.869, 1.539, 12.263], [6.086, 1.69, 5.281], [10.3, 7.289, 12.632], [10.493, 13.231, 9.478], [3.261, 6.83, 13.651], [2.992, 3.538, 3.106], [2.52, 4.564, 10.783]], "Sb": [[12.063, 0.108, 5.633], [11.224, 5.138, 6.655], [11.067, 1.578, 8.333], [1.257, 1.206, 8.424], [8.302, 4.695, 6.644], [3.423, 2.061, 10.169], [9.955, 6.939, 3.031], [10.776, 11.937, 7.173]], "Se": [[10.865, 4.069, 0.501], [4.774, 9.826, 3.8], [4.375, 3.018, 6.317], [4.9, 6.519, 6.001], [8.92, 5.63, 11.615], [4.054, 4.412, 13.02], [2.741, 9.745, 0.361], [11.519, 11.266, 0.815], [6.535, 10.98, 0.794], [9.014, 9.328, 2.641], [8.149, 10.452, 9.789], [5.702, 9.33, 11.965], [13.776, 2.534, 11.949], [9.243, 2.075, 3.259], [4.228, 12.859, 13.202], [4.567, 13.405, 8.056], [0.23, 10.52, 8.311], [1.725, 11.673, 11.052], [2.013, 5.088, 8.221], [8.081, 8.1, 6.744], [0.908, 12.842, 0.971], [7.342, 13.542, 11.652], [12.795, 13.677, 12.286], [7.175, 2.706, 9.667], [12.782, 12.106, 4.104], [9.106, 12.559, 3.502], [13.275, 7.033, 0.935], [0.597, 5.8, 4.668], [7.373, 2.748, 13.368], [4.61, 9.428, 8.394], [11.064, 8.425, 8.952], [2.715, 7.188, 11.027], [12.512, 8.84, 5.569], [3.864, 1.735, 1.637], [13.665, 9.031, 11.857], [11.763, 0.58, 1.664], [1.234, 1.984, 4.447], [6.839, 7.126, 0.474], [1.06, 3.828, 1.215], [6.504, 4.399, 2.551], [6.086, 6.499, 9.532], [2.116, 12.157, 5.17], [10.287, 2.049, 11.677], [6.813, 11.359, 6.211], [5.178, 13.882, 4.156], [11.974, 3.324, 4.94], [1.135, 9.281, 3.518], [3.667, 6.711, 2.519], [9.222, 9.392, 12.907]], "Si": [[8.114, 12.732, 9.643], [3.06, 8.927, 2.493], [0.353, 3.535, 7.816], [11.075, 6.347, 0.648], [8.679, 2.443, 7.939], [2.778, 2.833, 14.087], [12.818, 13.1, 0.352], [3.71, 13.548, 5.879], [12.001, 7.768, 10.984], [0.364, 4.729, 11.897], [11.21, 12.637, 2.602], [4.662, 8.133, 10.295], [4.673, 10.647, 13.558], [5.975, 7.75, 7.616], [8.051, 1.619, 11.496], [13.687, 10.959, 10.503], [9.377, 3.781, 12.878], [6.802, 13.082, 7.683], [12.289, 9.869, 7.588], [9.514, 0.343, 4.768], [2.676, 1.482, 6.276], [7.902, 9.125, 0.639], [7.403, 6.486, 2.582], [0.871, 5.792, 13.972], [0.075, 3.732, 5.495]]}}, "structure_relaxed_by_dft": {"cubic_cell_side_angstrom": 14.071, "positions_angstrom": {"Ge": [[12.11, 4.028, 9.017], [8.508, 10.164, 7.466], [13.373, 6.848, 6.483], [1.883, 13.22, 12.835], [13.169, 5.914, 10.24], [0.604, 7.196, 8.648], [5.547, 7.465, 3.929], [11.468, 11.735, 11.272], [7.884, 0.591, 6.444], [2.519, 9.695, 5.542], [7.533, 3.323, 4.302], [1.987, 1.575, 12.257], [6.054, 1.65, 5.267], [10.325, 7.313, 12.636], [10.484, 12.97, 9.266], [3.227, 6.898, 13.682], [2.941, 3.634, 3.176], [2.518, 4.644, 10.758]], "Sb": [[12.023, 0.481, 5.384], [11.118, 5.285, 6.789], [11.249, 1.321, 8.27], [1.218, 1.297, 8.505], [8.193, 4.506, 6.652], [3.461, 2.154, 10.118], [9.926, 6.855, 3.018], [10.601, 11.764, 6.895]], "Se": [[10.921, 4.04, 0.403], [4.694, 9.817, 3.871], [4.361, 2.988, 6.361], [4.791, 6.452, 5.982], [9.01, 5.633, 11.518], [4.077, 4.519, 13.051], [2.728, 9.817, 0.407], [11.662, 11.236, 0.825], [6.53, 10.976, 0.846], [9.028, 9.285, 2.71], [7.978, 10.341, 9.793], [5.694, 9.296, 11.98], [13.849, 2.551, 11.977], [9.156, 2.098, 3.113], [4.292, 12.865, 13.171], [4.516, 13.318, 8.059], [0.212, 10.559, 8.336], [1.775, 11.688, 11.02], [1.993, 5.159, 8.249], [8.017, 7.919, 6.774], [0.96, 12.996, 0.938], [7.528, 13.397, 11.673], [12.835, 13.62, 12.165], [7.267, 2.44, 9.526], [12.768, 12.238, 4.178], [9.104, 12.555, 3.341], [13.265, 7.014, 1.016], [0.671, 5.819, 4.728], [7.464, 2.683, 13.251], [4.563, 9.333, 8.393], [11.063, 8.491, 9.067], [2.636, 7.266, 11.058], [12.568, 8.914, 5.58], [3.876, 1.816, 1.71], [13.685, 9.136, 11.996], [11.742, 0.607, 1.576], [1.186, 2.047, 4.506], [6.809, 7.15, 0.464], [1.064, 3.844, 1.22], [6.402, 4.398, 2.495], [6.001, 6.398, 9.583], [2.063, 12.117, 5.145], [10.385, 2.006, 11.553], [6.76, 11.216, 6.213], [5.089, 13.836, 4.167], [11.865, 3.523, 4.987], [1.074, 9.245, 3.488], [3.672, 6.714, 2.535], [9.221, 9.411, 12.936]], "Si": [[8.111, 12.605, 9.583], [3.038, 8.934, 2.515], [0.229, 3.65, 7.938], [11.085, 6.31, 0.629], [8.829, 2.252, 7.811], [2.835, 2.888, 0.033], [12.843, 13.129, 0.282], [3.643, 13.503, 5.901], [12.085, 7.829, 11.055], [0.381, 4.764, 11.893], [11.26, 12.646, 2.575], [4.641, 8.097, 10.318], [4.683, 10.646, 13.566], [5.895, 7.614, 7.623], [8.162, 1.497, 11.418], [13.684, 10.983, 10.546], [9.449, 3.754, 12.733], [6.755, 12.974, 7.649], [12.242, 9.895, 7.605], [9.459, 0.352, 4.621], [2.628, 1.482, 6.314], [7.916, 9.13, 0.692], [7.374, 6.443, 2.546], [0.868, 5.814, 13.975], [0.015, 3.803, 5.575]]}}, "run_times": ["melt and quench on a learned NEP in LAMMPS, and an anneal on PET-MAD-S 1.6, 6 runs (100 atoms): 1,028 to 1,376 s each on 4 vCPUs (AMD EPYC).", "r²SCAN+rVV10 relaxation in VASP, 6 runs (100 atoms): 371 to 1,507 s each on 16 vCPUs (AMD EPYC).", "r²SCAN response to a field in VASP, 4 runs (100 atoms): 1,660 to 2,665 s each on 16 vCPUs (AMD EPYC).", "r²SCAN+rVV10 force constants in VASP, 4 runs (100 atoms): 418 to 1,001 s each on 16 vCPUs (AMD EPYC, Intel Xeon).", "r²SCAN+rVV10 elastic constants in VASP, 6 runs (100 atoms): 742 to 3,528 s each on 16 vCPUs (AMD EPYC, Intel Xeon).", "HSE06 levels in VASP, 4 runs (100 atoms): 114 to 172 s each on 16 vCPUs (AMD EPYC, Intel Xeon).", "r²SCAN optical spectrum in VASP, 4 runs (100 atoms): 503 to 1,012 s each on 16 vCPUs (AMD EPYC)."]}